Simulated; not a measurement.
{"formula": "Cs2UBr4F2", "space_group": "C2/m", "property": "magnetic ground state among collinear orders", "method": {"name": "r²SCAN+U (U = 1 eV on uranium)", "program": "dft", "known_error": "On oxides and halides of Ce and uranium we have tested it on only two measured magnets, which are too few to give its error."}, "notes": ["The moments are spins alone, and a site's is that within a sphere whose radius is about 0.4 of its atom's shortest bond.", "The values with spin–orbit coupling rest on a further run, with no atom moved and the spins started along c. All the others leave it out. A small change in an actinide's spin doesn't show that the coupling matters little.", "The moments on uranium are the spins alone, without the orbital moment, which opposes the spin and is usually as large or larger. The real moments on uranium, and their order, may be quite different, or they may vanish.", "In our tests on UO₂, CeO₂ and CeF₃, the gap in r²SCAN+U was about 1 to 3 eV too narrow (against the measured gaps in Chen and Kaltsoyannis, J. Phys. Chem. C 126, 11426, 2022; Lukens et al., Chemical Science, 2023; and Itoh et al., Journal of Luminescence, 2009).", "With spin–orbit coupling a gap in r²SCAN+U is usually too narrow, so it needn't be nearer the real one than the gap without."], "caution": "Some of these results are doubtful; see the notes after them.", "values": {"magnetic_order": "ferromagnetic", "kind_of_order_is_decided_in_this_method": false, "net_moment_μB_per_formula_unit": 2.0, "magnetisation_T": 0.076, "site_moments_μB": {"U": 1.59, "F": -0.04}, "with_spin_orbit": {"sizes_of_spin_moments_μB": {"U": 1.5}, "net_spin_moment_μB_per_formula_unit": 1.9}, "without_it_on_the_same_k_points": {"sizes_of_spin_moments_μB": {"U": 1.59}, "net_spin_moment_μB_per_formula_unit": 2.0}}, "structure": {"cell": {"a": 12.526, "b": 8.203, "c": 6.13, "beta": 101.59}, "sites": [["Cs", "4i", 0.3325, 0, 0.6748], ["U", "2a", 0, 0, 0], ["Br", "8j", 0.1026, 0.252, 0.7958], ["F", "4i", 0.1339, 0, 0.2626]], "relaxed_in": "r²SCAN+U (U = 1 eV on uranium)", "starting_structure": "a calculated one, made by putting other elements into a structure from the Materials Project or the Crystallography Open Database and relaxing it with the learned potential PET-OMat"}, "ground_state": {"method": "r²SCAN+U", "program": "dft", "energy_above_hull_meV_per_atom": 25}, "notes_on_the_results": {"notes": ["The lowest orders that were compared lie within 1 meV per magnetic atom of each other, so in this method the crystal would order only below about 10 K, if at all, unless other pairs of spins couple more strongly.", "The magnetic order is undecided, since the lowest states are too close to rank with confidence. One of them has opposed spins and no net moment, and the values are for another.", "This is the lowest state found from seven collinear starts. With the full k-points, and relaxed only where that promised a gain, the best other state, in which the share of U–U pairs that are opposed is all at 6.13 Å and all at 7.49 Å, lies within 0.1 meV per U of it. The gap depends on the order: in r²SCAN+U and on the same k-points, another state, with opposed spins and no net moment, has a gap that is 0.07 eV wider.", "The electrons with a U may settle in several states, and this is the lowest that a search found in this cell."]}}